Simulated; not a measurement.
{"title": "Selective deposition: binding and first reactions of EtOH [ethanol] on amorphous SiO₂ with 4.1 OH per nm²", "notation": "A star marks what is bound to the surface.", "series": [{"series": "Selective deposition: EtOH [ethanol] on each surface", "what_changes": "the surface"}, {"series": "Selective deposition: each inhibitor on amorphous SiO₂ with 4.1 OH per nm²", "what_changes": "the inhibitor"}], "method": {"slab": "The slab was cut from a glass that the learned potential PET-MAD-S 1.6 quenched from the melt, and that r²SCAN+rVV10 relaxed to zero stress. Its lower part is held, and the cut bonds there are capped with H or OH. That potential chose which silanols to condense, and annealed the top, and r²SCAN+rVV10 then chose among several forms. For this record DFT relaxed all but the 34 held atoms of the slab's 101 (Si₂₉H₁₂O₆₀), in a periodic cell of 12.05 by 12.04 Å at 91° (1.45 nm²) that is 30 Å high.", "dft": "Plane-wave PAW DFT, with a cutoff of 540 eV (around which the plane waves fade out), the Γ point alone, Gaussian smearing of 0.01 eV and a dipole correction. Each gas is one molecule in a box, at the same cutoff. Structures were converged on r²SCAN+rVV10's own forces, to 0.03 eV/Å unless a doubt says otherwise, by our optimiser, in which a learned potential only chooses the next point. Each energy is then a single point with a search for lower electronic states, magnetic ones included. The values in HSE06-D3(BJ), optB88-vdW, rev-vdW-DF2 and ωB97M-V are such single points on r²SCAN+rVV10's structures, and not those methods' own minima or saddles.", "search_for_poses": "Poses of the whole molecule were proposed by the learned potential PET-MAD-S 1.6.0 and another learned potential, from 240 starts and by brief heating. DFT relaxed 6 of the lowest. The bound state is the lowest that stayed whole, of those and of the reactions' own starts, and a lower one may exist.", "search_for_reactions": "The sorts of reaction were chosen by rule, from the molecule's groups and the face's sites. Each was searched with the potential PET-MAD (PET-MAD-S 1.6, learned from r²SCAN without spin), with D3(BJ) added, from many docked starts at a few sites of each kind and from the lowest poses, by climbing from half-made bonds and by driving them. A second search with a learned potential proposed further paths. DFT followed the likeliest paths of the likeliest sorts, going by their tops and by how firmly their products are held. A product is its own path's, and a lower one may lie at another site. A saddle has a negative curvature in DFT, and was followed down on both sides. No barrier was searched for between the gas, the bound state and a path's own start. A lower path, or another reaction altogether, may exist.", "warnings": "The optimiser's points go through the program's interface for dynamics, which can warn of a trajectory's energy whenever the search jumps to an unrelated structure. A real change of electronic state at a given structure shows against its single point, and is then listed as a doubt.", "states": "All of these are r²SCAN+rVV10's, unless a key names another method. An atom's number is its place in the cell, and a bonded neighbour is any atom within about 1.3 times the sum of the covalent radii, which at a saddle can be a mere contact. Energies count from the surface before the step, with any arriving gas far away. An imaginary wavenumber is from DFT's curvature along a direction that the optimiser's model gave, so its size is a lower limit. A slab's gap and edges are those of the whole thin slab at its k-points, surface states and underside included, so they aren't the material's own. Where a molecule has no bound empty level, its LUMO is a state of its box. The dipole is the whole cell's, and is positive where its positive end is on top. Lists of vibrations hold the other atoms still, and so can give a smaller imaginary one. Positions are those of the molecule and the atoms that hold it, with the vacuum along +z."}, "known_errors": ["This method's transition states missed our check against measurements: r²SCAN+rVV10 put 18 of 19, mostly of small molecules on silicon and metals, lower against the gas than experiments do, and was off by 0.38 eV on average (76% of their mean size, or 3.7 decades in a rate at 250 °C), and rev-vdW-DF2 by 0.30 eV (59%). A second check judged r²SCAN+rVV10's mean errors by pass marks that we fixed beforehand. Its measurements are mostly of small molecules, and its desorptions mostly of weakly bound ones, near 200 K. The 55 free-energy barriers to desorption from metals were 22% off, mostly too high, which passes, but is no better than guessing one value for all (rev-vdW-DF2 was 30% off, mostly too low, and misses). Without Au and Ag r²SCAN+rVV10's error is 32%, which would miss. The 31 on bare oxides and graphite were 18% off, which passes (rev-vdW-DF2 was 29% off, and misses). The 20 prefactors of desorption were 1.5 decades off, mostly too high, which only just passes, but is no better than guessing one value for all. The 16 free-energy barriers to a first reaction on metals were 26% off, mostly too low, which misses (rev-vdW-DF2 was 26% off, mostly too low, and misses). The 14 free-energy barriers to a layer's decomposition on metals were 51% off, mostly too high, which misses, and is no better than guessing one value for all (rev-vdW-DF2 was 50% off, and misses). The worst was four times too high, in a perfect layer that left its fragments no free site, and 3 more layers gave no value. The 10 chances that a precursor reacts at a collision were 4.2 decades off, too high in 8, which misses, and is no better than guessing one value for all (rev-vdW-DF2 was 4.0 decades off, too high in 8, and misses). About half of those references are our estimates from the dose that saturates a face, whereas the calculation is for its best site. The 12 chances that H₂ or CH₄ reacts at a collision with a metal were 1.6 decades off, too high in 12, which passes (rev-vdW-DF2 was 1.0 decades off, too high in 10, and passes). The 43 full layers' densities were 27% off, which misses. On metals the outcome was right for 42 of 43 molecules that react on heating, and 18 of 27 that leave whole, which misses. Another 5 of its slowest cases hadn't ended. No rate was checked for a precursor of Mo, Ru or Hf, on a native oxide, or for any precursor on a layer.", "In r²SCAN+rVV10, 39 bound states moved by 0.02 eV on average (1% of the binding), and by 0.2 eV at most. The tops of 34 fastest reactions moved by 0.11 eV (11% of the barrier): four were lower by 0.1 to 0.5 eV, and three were higher, the worst by 0.8 and 1.2 eV. Once a slower reaction's top fell by 0.5 eV, which made it the fastest. Both searches share their potentials and their rules for sites, so they can miss the same path.", "Outside the rates, energies are electronic ones, extrapolated to no smearing, with no zero-point, thermal or entropy terms and no spin–orbit coupling. They hold for this slab and coverage, and the slab's size wasn't varied for this case.", "The face is one ideal slab, without steps, defects or impurities other than any that its description names, and it carries one such molecule in each cell.", "These are calculated steps on ideal slabs, and no forecast of whether or where a film grows, even where the methods agree. A rule that we built on such steps called 22 of 50 published cases of selective deposition rightly (44%), where always saying “no selectivity” gets 25.", "The SiO₂ slab isn't in its lowest form. The values here count from the slab as it was prepared, unless they say otherwise."], "doubts": ["This is one patch of 1.5 nm² of one glass, whose sites differ from each other and from other patches'. It has strained small rings, and hollows about 5 Å deep."], "binding": {"value": {"quantity": "adsorption energy, which is negative where it binds. With its sign turned it's the barrier to desorption, if none lies in the way of adsorption", "eV": {"r²SCAN+rVV10": -1.0, "HSE06-D3(BJ)": -1.01, "optB88-vdW": -1.11, "rev-vdW-DF2": -0.98, "ωB97M-V": -0.96}, "agreement": "The slab's 5 methods with dispersion agree on the sign, and span 0.15 eV, or 15% of r²SCAN+rVV10's value."}, "relaxed_poses_above_the_lowest_in_r²SCAN+rVV10_eV": "0.00, 0.02, 0.04, 0.08, 0.08, 0.09. These are the relaxations' own energies, before any search for a lower magnetic state.", "held_by": "1 hydrogen bond between its O and the face's H and 1 hydrogen bond between its H and the face's O", "shortest_distances_Å": {"its O to the face's H": 1.59, "its H to the face's O": 1.91}, "states": {"the surface alone": {"bonded_neighbours_Å": {"O92": "H93 0.96, Si71 1.62", "H101": "O100 0.96"}, "bader_charges_e": {"O92": -1.44, "H101": 0.62}, "gap_eV": {"r²SCAN+rVV10": 6.22, "HSE06-D3(BJ)": 7.34}, "band_edges_from_the_vacuum_eV": {"r²SCAN+rVV10": {"highest_filled": -8.15, "lowest_empty": -1.93}, "HSE06-D3(BJ)": {"highest_filled": -9.09, "lowest_empty": -1.75}}, "dipole_e_Å": -0.49}, "the free molecule": {"bonded_neighbours_Å": {"O104": "H110 0.96, C103 1.43", "H110": "O104 0.96"}, "bader_charges_e": {"O104": -1.11, "H110": 0.56}, "homo_lumo_gap_eV": {"r²SCAN+rVV10": 6.35, "HSE06-D3(BJ)": 6.97}}, "the bound molecule": {"bonded_neighbours_Å": {"O92": "H93 0.96, Si71 1.64", "H101": "O100 1.00", "O104": "H110 0.97, C103 1.44", "H110": "O104 0.97"}, "bader_charges_e": {"O92": -1.44, "H101": 0.67, "O104": -1.17, "H110": 0.61, "sum over the atoms from the gas": 0.04}, "gap_eV": {"r²SCAN+rVV10": 5.68, "HSE06-D3(BJ)": 6.77}, "dipole_e_Å": -0.41}}, "vibrations": {"method": "r²SCAN+rVV10, harmonic, with imaginary wavenumbers written as negative", "moving_atoms": "C2H8O2", "zero_point_energy_less_the_reactants_eV": 0.07, "wavenumbers_per_cm": [3869, 3619, 3121, 3097, 3067, 3021, 3007, 2863, 1509, 1484, 1481, 1428, 1398, 1378, 1294, 1184, 1134, 1085, 1047, 932, 877, 874, 804, 723, 617, 445, 288, 265, 247, 172, 166, 124, 80, 72, 54, 31]}, "positions_Å": "Si71 10.29 0.69 14.45; O92 11.29 0.93 15.72; H93 11.23 0.34 16.47; O100 11.13 5.28 15.79; H101 11.78 4.52 15.66; C102 15.07 2.43 15.55; C103 14.07 3.46 16.04; O104 12.80 3.34 15.37; H105 15.25 2.55 14.48; H106 14.70 1.41 15.72; H107 16.02 2.53 16.08; H108 13.93 3.38 17.12; H109 14.42 4.47 15.82; H110 12.42 2.47 15.56"}, "reactions": [{"sort": "condensation of its O–H with the face's O–H group", "equation": "OH* + EtOH → OEt* + H₂O", "reacting_bonds": {"where_the_path's_search_began": "in place of an OH bonded to one Si, with the molecule's proton passed on by an OH bonded to one Si", "bonds_to_form": ["Si74–O104", "H110–O96", "H97–O98"], "bonds_to_break": ["O104–H110", "O96–H97", "Si74–O98"]}, "outcome": "One saddle was found on the path.", "doubts": ["Some of these results are doubtful; see the notes after them."], "values": [{"quantity": "barrier, from the bound molecule to the highest saddle", "eV": {"r²SCAN+rVV10": 1.31, "HSE06-D3(BJ)": 1.5, "optB88-vdW": 1.42, "rev-vdW-DF2": 1.33, "ωB97M-V": 1.47}, "agreement": "The slab's 5 methods with dispersion span 0.19 eV, or 15% of r²SCAN+rVV10's value."}, {"quantity": "energy of the highest saddle, from the reactants apart", "eV": {"r²SCAN+rVV10": 0.32, "HSE06-D3(BJ)": 0.49, "optB88-vdW": 0.32, "rev-vdW-DF2": 0.36, "ωB97M-V": 0.51}, "agreement": "The slab's 5 methods with dispersion agree on the sign, and span 0.19 eV, or 59% of r²SCAN+rVV10's value."}, {"quantity": "energy of the path's last minimum, from the reactants apart. It lies near or above the products apart, and no barrier between the two is known", "eV": {"r²SCAN+rVV10": -0.18, "HSE06-D3(BJ)": -0.17, "optB88-vdW": -0.25, "rev-vdW-DF2": -0.14, "ωB97M-V": -0.18}, "agreement": "The slab's 5 methods with dispersion agree on the sign, and span 0.11 eV, or 61% of r²SCAN+rVV10's value."}, {"quantity": "reaction energy with the by-product in the gas, from the reactants apart", "eV": {"r²SCAN+rVV10": -0.16, "HSE06-D3(BJ)": -0.16, "optB88-vdW": -0.21, "rev-vdW-DF2": -0.16, "ωB97M-V": -0.19}, "agreement": "The slab's 5 methods with dispersion agree on the sign, and span 0.05 eV, or 31% of r²SCAN+rVV10's value."}], "notes": ["Where two minima follow each other on the path, the saddle between them wasn't located. They can differ in conformation or in bonding."], "states": [{"state": "the path's start", "is": "a minimum", "energy_eV": -0.51, "lengths_Å": {"Si74–O104": 3.46, "H110–O96": 1.74, "H97–O98": 1.86, "O104–H110": 0.98, "O96–H97": 0.97, "Si74–O98": 1.63}, "bonded_neighbours_Å": {"Si74": "O77 1.61, O78 1.62, O98 1.63, O63 1.64", "O96": "H97 0.97, Si72 1.62", "H97": "O96 0.97", "O98": "H99 0.96, Si74 1.63", "O104": "H110 0.98, C103 1.44", "H110": "O104 0.98"}, "bader_charges_e": {"Si74": 3.35, "O96": -1.47, "H97": 0.65, "O98": -1.43, "O104": -1.17, "H110": 0.62, "sum over the atoms from the gas": 0.02}, "gap_eV": {"r²SCAN+rVV10": 5.29, "HSE06-D3(BJ)": 6.36}, "dipole_e_Å": -0.23}, {"state": "intermediate 1", "is": "a minimum", "energy_eV": -0.05, "lengths_Å": {"Si74–O104": 2.05, "H110–O96": 1.55, "H97–O98": 2.12, "O104–H110": 1.0, "O96–H97": 0.97, "Si74–O98": 1.67}}, {"state": "the saddle", "is": "a saddle", "energy_eV": 0.32, "lengths_Å": {"Si74–O104": 1.79, "H110–O96": 1.18, "H97–O98": 1.28, "O104–H110": 1.22, "O96–H97": 1.16, "Si74–O98": 1.8}, "angles_deg": {"H110–O104–Si74": 106, "O98–Si74–O104": 83, "O104–H110–O96": 159, "H97–O96–H110": 85, "O96–H97–O98": 152, "Si74–O98–H97": 107}, "imaginary_wavenumber_per_cm": 1015, "bonded_neighbours_Å": {"Si74": "O63 1.65, O77 1.66, O78 1.73, O104 1.79, O98 1.80", "O96": "H97 1.16, H110 1.18, Si72 1.63", "H97": "O96 1.16", "O98": "H99 0.96, Si74 1.80", "O104": "H110 1.22, C103 1.46, Si74 1.79", "H110": "O96 1.18, O104 1.22"}, "bader_charges_e": {"Si74": 3.34, "O96": -1.47, "H97": 0.66, "O98": -1.34, "O104": -1.32, "H110": 0.64}, "gap_eV": {"r²SCAN+rVV10": 6.08, "HSE06-D3(BJ)": 7.14}, "dipole_e_Å": -0.09}, {"state": "intermediate 2", "is": "a minimum", "energy_eV": -0.13, "lengths_Å": {"Si74–O104": 1.65, "H110–O96": 0.98, "H97–O98": 0.98, "O104–H110": 1.66, "O96–H97": 1.83, "Si74–O98": 2.21}}, {"state": "the path's end", "is": "a minimum", "energy_eV": -0.18, "lengths_Å": {"Si74–O104": 1.61, "H110–O96": 0.98, "H97–O98": 0.97, "O104–H110": 1.64, "O96–H97": 1.98, "Si74–O98": 3.19}, "bonded_neighbours_Å": {"Si74": "O77 1.61, O104 1.61, O63 1.63, O78 1.65", "O96": "H110 0.98, Si72 1.60", "H97": "O98 0.97", "O98": "H99 0.96, H97 0.97", "O104": "C103 1.45, Si74 1.61", "H110": "O96 0.98"}, "bader_charges_e": {"Si74": 3.35, "O96": -1.5, "H97": 0.6, "O98": -1.18, "O104": -1.42, "H110": 0.66}, "gap_eV": {"r²SCAN+rVV10": 5.37, "HSE06-D3(BJ)": 6.58}, "dipole_e_Å": -0.32}, {"state": "the surface after the step", "is": "a minimum", "lengths_Å": {"Si74–O104": 1.62, "H110–O96": 0.98, "O104–H110": 1.67}, "bonded_neighbours_Å": {"Si74": "O77 1.61, O104 1.62, O78 1.63, O63 1.63", "O96": "H110 0.98, Si72 1.61", "O104": "C103 1.45, Si74 1.62", "H110": "O96 0.98"}, "bader_charges_e": {"Si74": 3.35, "O96": -1.51, "O104": -1.41, "H110": 0.66}, "gap_eV": {"r²SCAN+rVV10": 6.13, "HSE06-D3(BJ)": 7.27}, "band_edges_from_the_vacuum_eV": {"r²SCAN+rVV10": {"highest_filled": -7.83, "lowest_empty": -1.7}, "HSE06-D3(BJ)": {"highest_filled": -8.77, "lowest_empty": -1.5}}, "dipole_e_Å": -0.32}, {"state": "the leaving gas", "is": "a molecule of H₂O", "lengths_Å": {"H97–O98": 0.96}, "bonded_neighbours_Å": {"H97": "O98 0.96", "O98": "H97 0.96, H99 0.96"}, "bader_charges_e": {"H97": 0.57, "O98": -1.13}, "homo_lumo_gap_eV": {"r²SCAN+rVV10": 7.22, "HSE06-D3(BJ)": 7.97}}], "vibrations_at_its_top": {"method": "r²SCAN+rVV10, harmonic, with imaginary wavenumbers written as negative", "moving_atoms": "C2H8O3Si", "zero_point_energy_less_the_reactants_eV": -0.09, "wavenumbers_per_cm": [3834, 3129, 3111, 3090, 3038, 3035, 1940, 1513, 1506, 1497, 1480, 1442, 1410, 1394, 1322, 1267, 1178, 1143, 1116, 1035, 979, 940, 868, 812, 702, 660, 635, 596, 527, 502, 477, 396, 299, 291, 269, 264, 205, 193, 158, 93, 80, -1009]}, "positions_Å": {"the saddle": "O63 7.22 2.77 13.47; Si72 8.14 6.36 14.76; Si74 7.41 1.99 14.90; O77 6.23 0.83 15.06; O78 8.59 0.74 14.65; O96 7.77 5.02 15.63; H97 6.86 4.31 15.65; O98 6.34 3.14 15.78; H99 5.41 3.03 15.54; C102 9.99 3.26 17.82; C103 8.81 2.53 17.22; O104 8.69 2.86 15.80; H105 10.04 3.05 18.89; H106 9.89 4.34 17.70; H107 10.92 2.92 17.37; H108 8.94 1.45 17.29; H109 7.87 2.81 17.71; H110 8.42 4.05 15.71", "the surface after the step": "O63 7.13 2.77 13.53; Si72 8.27 6.38 14.71; Si74 7.39 1.82 14.83; O77 6.24 0.70 14.93; O78 8.76 0.95 14.85; O96 8.54 5.04 15.55; C102 8.81 2.82 18.01; C103 7.50 2.32 17.46; O104 7.29 2.81 16.11; H105 8.94 2.45 19.03; H106 8.83 3.91 18.03; H107 9.65 2.46 17.41; H108 7.46 1.23 17.46; H109 6.65 2.69 18.05; H110 7.90 4.32 15.74"}, "notes_on_the_results": {"doubts": ["Si74–O98 parted between intermediate 2 and the path's end, where no saddle was located, so the saddles given are those of other parts of the step.", "Intermediate 1 lies 0.47 eV above the path's start. No path up to it was converged, so a higher saddle may lie there."]}}, {"sort": "scission of its O–H bond", "equation": "EtOH → OEt* + H*, by O–H scission, opening one of the face's Si–O bonds", "reacting_bonds": {"where_the_path's_search_began": "with the molecule's H brought to an O atom bonded to two Si, and its O to a Si atom bonded to four O, across the bond between those", "bonds_to_form": ["H110–O80", "O104–Si75"], "bonds_to_break": ["O104–H110", "O80–Si75"]}, "outcome": "One saddle was found on the path. Another proposed path has a saddle 0.37 eV lower in r²SCAN+rVV10, but was passed over, as its product was poorer or its other stages higher or not found.", "values": [{"quantity": "barrier, from the bound molecule to the highest saddle", "eV": {"r²SCAN+rVV10": 1.39, "HSE06-D3(BJ)": 1.46, "optB88-vdW": 1.47, "rev-vdW-DF2": 1.39, "ωB97M-V": 1.45}, "agreement": "The slab's 5 methods with dispersion span 0.08 eV, or 6% of r²SCAN+rVV10's value."}, {"quantity": "energy of the highest saddle, from the reactants apart", "eV": {"r²SCAN+rVV10": 0.39, "HSE06-D3(BJ)": 0.45, "optB88-vdW": 0.36, "rev-vdW-DF2": 0.42, "ωB97M-V": 0.48}, "agreement": "The slab's 5 methods with dispersion agree on the sign, and span 0.12 eV, or 31% of r²SCAN+rVV10's value."}, {"quantity": "reaction energy with all the products on the surface, from the reactants apart", "eV": {"r²SCAN+rVV10": -0.85, "HSE06-D3(BJ)": -0.76, "optB88-vdW": -0.86, "rev-vdW-DF2": -0.71, "ωB97M-V": -0.81}, "agreement": "The slab's 5 methods with dispersion agree on the sign, and span 0.15 eV, or 18% of r²SCAN+rVV10's value."}], "states": [{"state": "the saddle", "is": "a saddle", "energy_eV": 0.39, "lengths_Å": {"H110–O80": 1.19, "O104–Si75": 1.74, "O104–H110": 1.21, "O80–Si75": 1.91}, "angles_deg": {"O104–H110–O80": 124, "Si75–O80–H110": 79, "H110–O104–Si75": 86, "O80–Si75–O104": 71}, "imaginary_wavenumber_per_cm": 976, "bonded_neighbours_Å": {"Si75": "O73 1.65, O64 1.66, O89 1.67, O104 1.74, O80 1.91", "O80": "H110 1.19, Si79 1.61, Si75 1.91", "O104": "H110 1.21, C103 1.44, Si75 1.74", "H110": "O80 1.19, O104 1.21"}, "bader_charges_e": {"Si75": 3.35, "O80": -1.59, "O104": -1.36, "H110": 0.66, "sum over the atoms from the gas": -0.05}, "gap_eV": {"r²SCAN+rVV10": 6.29, "HSE06-D3(BJ)": 7.4}, "dipole_e_Å": -0.09}, {"state": "the path's end", "is": "a minimum", "energy_eV": -0.85, "lengths_Å": {"H110–O80": 0.97, "O104–Si75": 1.62, "O104–H110": 1.8, "O80–Si75": 3.42}, "bonded_neighbours_Å": {"Si75": "O73 1.61, O104 1.62, O64 1.63, O89 1.63", "O80": "H110 0.97, Si79 1.61", "O104": "C103 1.45, Si75 1.62", "H110": "O80 0.97"}, "bader_charges_e": {"Si75": 3.35, "O80": -1.49, "O104": -1.42, "H110": 0.64, "sum over the atoms from the gas": -0.15}, "gap_eV": {"r²SCAN+rVV10": 6.1, "HSE06-D3(BJ)": 7.16}, "dipole_e_Å": -0.51}]}], "rates": {"about": "Rates are by transition-state theory, from each named method's energies on r²SCAN+rVV10's structures, with a value for each temperature. The spread is the range of the methods' logarithms. rev-vdW-DF2 and optB88-vdW are close kin, so their agreement shows little. Gases are ideal, with their translation, rigid rotation, symmetry number and spin. Calculated vibrations are r²SCAN+rVV10's harmonic ones, of the whole molecule and of the surface's light atoms that it engages. A small imaginary one counts as real, and any under 50 cm⁻¹ is raised to that. Estimated vibrations come from a rule of ours, which turns a gas's rigid motions into soft vibrations and is fitted to calculated ones, so their prefactors are only typical ones. On 919 calculated states, most of them outside that fit, it misses the free energy's thermal part by 12% on average (about 13-fold in a rate at 280 °C), and by far more with bulky ligands, so it's shifted to match a like calculated state where there is one. Every site is taken to cover 0.2 nm², to match the calculated one, to ignore its neighbours and to trap each molecule that strikes it while it's empty. Desorption follows from that by detailed balance. “At once” marks a constant over kT/h, about 10¹³ s⁻¹, where this theory fails and no spread is given. A reaction's rate is how fast an unreacted site is converted for good, if that were its only reaction. A product can fall back until its by-product leaves, or until a further step uses it up, which is assumed to take a second. Only the time that a site spends unreacted is counted, so a rate can exceed that step's. The rate includes the wait for a molecule, so it can't exceed the collisions, and methods that all reach that limit may still differ on the barrier. Tunnelling, other conformers and a weakly bound molecule's free gliding are left out, so the spread isn't the whole error. These are single steps on an ideal face, and not rates of growth.", "celsius": [150, 250, 350, 450], "gas_pressure_Pa": 10, "log10_collisions_with_a_site_per_second": [4.6, 4.5, 4.5, 4.5], "the_whole_molecule": {"vibrations": "calculated", "entropy_of_adsorption_J_per_mol_K_at_250_C_and_1_bar": -166, "desorption": {"log10_prefactor_per_second_at_250_C": 17.0, "arrhenius_activation_energy_eV_at_250_C": {"r²SCAN+rVV10": 0.9, "rev-vdW-DF2": 0.88, "optB88-vdW": 1.01, "HSE06-D3(BJ)": 0.91, "ωB97M-V": 0.86}, "log10_rate_constant_per_second": {"r²SCAN+rVV10": [6.3, 8.3, 9.7, 10.7], "rev-vdW-DF2": [6.5, 8.5, 9.9, 10.8], "optB88-vdW": [5.0, 7.3, 8.8, 9.9], "HSE06-D3(BJ)": [6.1, 8.2, 9.6, 10.6], "ωB97M-V": [6.7, 8.7, 10.0, 10.9], "spread": [1.7, 1.4, 1.2, 1.0]}}, "log10_share_of_sites_taken_if_it_did_not_react": {"r²SCAN+rVV10": [-1.7, -3.8, -5.2, -6.2], "rev-vdW-DF2": [-2.0, -4.0, -5.4, -6.4], "optB88-vdW": [-0.5, -2.7, -4.3, -5.4], "HSE06-D3(BJ)": [-1.6, -3.7, -5.1, -6.1], "ωB97M-V": [-2.1, -4.2, -5.5, -6.5], "spread": [1.6, 1.5, 1.2, 1.1]}}, "reactions": [{"equation": "OH* + EtOH → OEt* + H₂O", "vibrations": "calculated", "over_its_transition_state_from_the_bound_molecule": {"log10_prefactor_per_second_at_250_C": 11.5, "arrhenius_activation_energy_eV_at_250_C": {"r²SCAN+rVV10": 1.16, "rev-vdW-DF2": 1.18, "optB88-vdW": 1.27, "HSE06-D3(BJ)": 1.35, "ωB97M-V": 1.32}, "log10_rate_constant_per_second": {"r²SCAN+rVV10": [-2.4, 0.3, 2.1, 3.4], "rev-vdW-DF2": [-2.6, 0.1, 1.9, 3.2], "optB88-vdW": [-3.7, -0.8, 1.2, 2.6], "HSE06-D3(BJ)": [-4.6, -1.6, 0.5, 2.0], "ωB97M-V": [-4.2, -1.2, 0.8, 2.3], "spread": [2.2, 1.9, 1.6, 1.4]}}, "log10_reverse_rate_constant_per_second": {"r²SCAN+rVV10": [5.3, 6.1, 6.6, 6.9], "rev-vdW-DF2": [5.3, 6.0, 6.5, 6.9], "optB88-vdW": [4.5, 5.4, 6.0, 6.4], "HSE06-D3(BJ)": [3.4, 4.5, 5.2, 5.8], "ωB97M-V": [3.0, 4.2, 5.0, 5.6], "spread": [2.3, 1.9, 1.6, 1.3]}, "desorption_of_its_by_product": "at once", "log10_chance_that_a_colliding_molecule_reacts_before_it_leaves": {"r²SCAN+rVV10": [-8.7, -8.1, -7.6, -7.3], "rev-vdW-DF2": [-9.1, -8.5, -8.0, -7.6], "optB88-vdW": [-8.6, -8.1, -7.6, -7.3], "HSE06-D3(BJ)": [-10.8, -9.8, -9.1, -8.6], "ωB97M-V": [-10.9, -9.9, -9.2, -8.7], "spread": [2.3, 1.8, 1.6, 1.4]}, "log10_rate_per_site_per_second_if_it_were_the_only_reaction": {"r²SCAN+rVV10": [-4.1, -3.5, -3.2, -2.9], "rev-vdW-DF2": [-4.6, -3.9, -3.5, -3.1], "optB88-vdW": [-4.2, -3.5, -3.1, -2.9], "HSE06-D3(BJ)": [-6.2, -5.3, -4.6, -4.1], "ωB97M-V": [-6.4, -5.4, -4.7, -4.2], "spread": [2.3, 1.9, 1.6, 1.3]}}, {"equation": "EtOH → OEt* + H*, by O–H scission, opening one of the face's Si–O bonds", "note": "By r²SCAN+rVV10 at 250 °C its product mostly falls back, so its rate rests on the assumed further step, and would be higher if that is quicker.", "vibrations": "calculated and estimated", "over_its_transition_state_from_the_bound_molecule": {"log10_prefactor_per_second_at_250_C": 13.0, "log10_rate_constant_per_second": {"r²SCAN+rVV10": [-2.4, 0.5, 2.5, 4.0], "rev-vdW-DF2": [-2.5, 0.5, 2.5, 3.9], "optB88-vdW": [-3.4, -0.2, 1.9, 3.4], "HSE06-D3(BJ)": [-3.3, -0.2, 1.9, 3.5], "ωB97M-V": [-3.1, 0.0, 2.1, 3.6], "spread": [1.0, 0.7, 0.6, 0.6]}}, "log10_rate_per_site_per_second_if_it_were_the_only_reaction": {"r²SCAN+rVV10": [-4.1, -4.8, -6.1, -7.1], "rev-vdW-DF2": [-4.8, -6.2, -7.3, -8.0], "optB88-vdW": [-3.9, -4.7, -6.0, -7.0], "HSE06-D3(BJ)": [-4.9, -5.7, -6.9, -7.7], "ωB97M-V": [-5.2, -5.2, -6.4, -7.3], "spread": [1.3, 1.5, 1.3, 1.0]}}]}, "run_times": ["placing of the adsorbate's starts, by geometry alone: 3 s on 4 vCPUs (AMD EPYC).", "relaxations with a learned potential, and not DFT, 2 runs (110 atoms): 1 to 33 s each on one shared H100.", "anneals by molecular dynamics, and relaxations with a learned potential, and not DFT, 3 runs (107 to 110 atoms): 35 to 74 s each on one shared H100.", "search for poses with the learned potential PET-MAD-S 1.6.0 and D3 (110 atoms): 1,722 s on 16 vCPUs (AMD EPYC).", "r²SCAN+rVV10 relaxation, with the learned potential PET-MAD choosing the steps, 12 runs (101 to 110 atoms): 35 to 79 s each on 16 vCPUs (AMD EPYC).", "r²SCAN+rVV10 single point, with a search for lower electronic states, 15 runs (101 to 110 atoms): 42 to 79 s each on 16 vCPUs (AMD EPYC).", "r²SCAN+rVV10 relaxation of a molecule in the DFT code, with the learned potential PET-MAD choosing the steps, 2 runs (3 to 9 atoms): 17 to 25 s each on 8 vCPUs (AMD EPYC).", "r²SCAN+rVV10 single point of a molecule in the DFT code, with a search for lower electronic states, 2 runs (3 to 9 atoms): 15 to 20 s each on 8 vCPUs (AMD EPYC).", "search for the step's paths with the learned potential PET-MAD and D3(BJ), 2 runs (110 atoms): 3,218 to 3,804 s each on 16 vCPUs (AMD EPYC, Intel Xeon).", "first guesses at the step's saddles with the learned potential PET-MAD and D3(BJ), 2 runs (110 atoms): 385 to 558 s each on 16 vCPUs (AMD EPYC).", "searches for saddles and their ends with a learned potential, and not DFT, 6 runs (110 atoms): 27 to 256 s each on one shared H100.", "turning groups about their bonds, with no energies, 2 runs: 2 s each on 4 vCPUs (AMD EPYC, Intel Xeon).", "checks of the proposed structures with the learned potential PET-MAD and D3(BJ), 2 runs (110 atoms): 319 to 421 s each on 8 vCPUs (AMD EPYC).", "r²SCAN+rVV10 search for saddles and their ends in the DFT code, with the learned potential PET-MAD choosing the steps, 2 runs (110 atoms): 890 to 991 s each on 16 vCPUs (AMD EPYC).", "rev-vdW-DF2 single point of a molecule in the DFT code, with a search for lower electronic states, 2 runs (3 to 9 atoms): 10 to 15 s each on 8 vCPUs (AMD EPYC).", "optB88-vdW single point of a molecule in the DFT code, with a search for lower electronic states, 2 runs (3 to 9 atoms): 14 to 16 s each on 8 vCPUs (AMD EPYC).", "HSE06-D3(BJ) single point of a molecule in the DFT code, with a search for lower electronic states, 2 runs (3 to 9 atoms): 11 to 18 s each on 8 vCPUs (AMD EPYC).", "ωB97M-V single point of a molecule in the DFT code, with a search for lower electronic states, 2 runs (3 to 9 atoms): 53 to 54 s each on 8 vCPUs (AMD EPYC).", "rev-vdW-DF2 single point, with a search for lower electronic states, 2 runs (101 to 110 atoms): 30 to 44 s each on 16 vCPUs (AMD EPYC).", "optB88-vdW single point, with a search for lower electronic states, 2 runs (101 to 110 atoms): 28 to 33 s each on 16 vCPUs (AMD EPYC).", "HSE06-D3(BJ) single point, with a search for lower electronic states, 2 runs (101 to 110 atoms): 16 s each on one H200.", "ωB97M-V single point, with a search for lower electronic states, 2 runs (101 to 110 atoms): 26 to 32 s each on one H200.", "rev-vdW-DF2 single points on 3 structures in the DFT code, with a search for lower electronic states (110 atoms): 113 s on 16 vCPUs (AMD EPYC).", "optB88-vdW single points on 3 structures in the DFT code, with a search for lower electronic states (110 atoms): 113 s on 16 vCPUs (AMD EPYC).", "HSE06-D3(BJ) single points on 3 structures in the DFT code, with a search for lower electronic states (110 atoms): 38 s on one H200.", "ωB97M-V single points on 3 structures in the DFT code, with a search for lower electronic states (110 atoms): 78 s on one H200.", "rev-vdW-DF2 single points on 4 structures in the DFT code, with a search for lower electronic states (110 atoms): 128 s on 16 vCPUs (AMD EPYC).", "optB88-vdW single points on 4 structures in the DFT code, with a search for lower electronic states (110 atoms): 130 s on 16 vCPUs (AMD EPYC).", "HSE06-D3(BJ) single points on 4 structures in the DFT code, with a search for lower electronic states (110 atoms): 46 s on one H200.", "ωB97M-V single points on 4 structures in the DFT code, with a search for lower electronic states (110 atoms): 109 s on one H200.", "r²SCAN+rVV10 force constants by finite differences in the DFT code, 8 runs (101 to 110 atoms): 118 to 1,096 s each on 16 vCPUs (AMD EPYC).", "r²SCAN+rVV10 force constants by finite differences in the DFT code, 2 runs (3 to 9 atoms): 93 to 192 s each on 8 vCPUs (AMD EPYC, Intel Xeon)."]}